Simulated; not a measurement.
{"formula": "AlRhO3", "space_group": "P6_3/mmc", "property": "band gap under pressure", "method": {"name": "r²SCAN, from cells of slightly less and more volume with the shape and atoms relaxed, at 0 K", "program": "dft", "known_error": "In our tests of r²SCAN on nine mostly stiff crystals without moments, the gap's dE/d ln V was on average 1.0 eV from the measured one and its dE/dP 7 meV per GPa, though a soft crystal's error per GPa can be many times that."}, "notes": ["The remaining notes are on the crystal's structure and ground state.", "In our tests on compounds of Rh, Ir, Pd, Pt or Au with oxygen or a halogen, the gap in r²SCAN was typically 30 to 50% narrower than HSE06's, which may itself be too wide."], "values": {"gap_slope_with_pressure_meV_per_GPa": 12.8, "gap_slope_with_log_volume_eV": -3.1, "least_direct_gap_slope_with_log_volume_eV": -2.86, "hydrostatic_bulk_modulus_GPa": 242}, "structure": {"cell": {"a": 3.116, "c": 11.757}, "sites": [["Al", "2c", "1/3", "2/3", 0.25], ["Rh", "2a", 0, 0, 0], ["O", "2b", 0, 0, 0.25], ["O", "4f", "1/3", "2/3", 0.0861]], "relaxed_in": "r²SCAN", "starting_structure": "a calculated one from the Materials Project"}, "ground_state": {"method": "r²SCAN", "program": "dft", "energy_above_hull_meV_per_atom": 39, "band_gap_eV": 2.23, "magnetic_order": "none"}, "notes_on_the_results": {"notes": ["With 2% less and more volume (steps of 0.02 in ln V), and the shape and atoms relaxed, the pressure changes by +5.05 and −4.62 GPa, which is a bulk modulus of 242 GPa. Each 1% of volume changes a by 0.30% and c by 0.39%.", "The r²SCAN gap changes by +63 meV when squeezed and by −61 meV when stretched, so dE/d ln V is −3.10 eV and dE/dP is 12.8 meV per GPa.", "The least direct gap changes by +58 meV when squeezed and by −57 meV when stretched, so its dE/d ln V is −2.86 eV and its dE/dP is 11.8 meV per GPa.", "The remaining notes are on the crystal's structure and ground state.", "The crystal lies 39 meV per atom above another structure of this formula, one from our own calculations in space group P6_3/mmc too but with its atoms arranged differently."]}, "run_times": {"this_property": ["r²SCAN relaxation in a fixed cell, 4 runs (10 atoms, 576 k-points): from 6 s (1 step) to 9 s (3 steps) on 16 vCPUs, summing to 29 s.", "r²SCAN relaxation in a fixed cell (10 atoms, 576 k-points, 2 steps): 14 s on 4 vCPUs (AMD EPYC).", "r²SCAN single point with band energies, 3 runs (10 atoms, 128 k-points): from 5 s (bands at 51 k-points) to 6 s (bands at 49 k-points) on 4 vCPUs (AMD EPYC), summing to 17 s.", "Together these used 9.8 vCPU-minutes."]}}